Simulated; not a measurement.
{"step": "BHOC(CH3)(CHC(CH3)(O))* → BOC(CH3)(CHC(CH3)(O))* + H*", "face": "Rh(100)", "about": "Part of a network of reactions for the thermal atomic layer deposition of Rh on itself. The slab was cut from the crystal at rev-vdW-DF2's lattice (a = 3.811 Å), and is 7.6 Å thick, with its lowest 60% of atoms held. In rev-vdW-DF2 its surface energy is 14% above that of the lowest face that was tried, (111). In rev-vdW-DF2's tests of this slab with Cl, CO and an adatom, a finer k-mesh than the energies' moved an energy of adsorption by up to 0.01 eV (0.6%), a wider cell (where the site was the same) by 0.007 eV (0.4%), and more held layers by 0.02 eV (1.1%), where the percentages are of those energies' mean size.", "method": "Plane-wave PAW DFT in our DFT code. rev-vdW-DF2 made the structures and vibrations, from starts that learned potentials proposed, and r²SCAN+rVV10, optB88-vdW and RPBE are single points on those structures. optB88-vdW is close kin to rev-vdW-DF2, so their agreement shows little, and RPBE has no dispersion, so it binds large fragments too weakly. A star marks what is adsorbed. Each fragment is alone in its cell on a clean face, where a film that grows is crowded and rough. Energies are electronic, with no zero-point energy unless they say so. The slab is Rh80, with its lowest 48 atoms held, in a cell of 1.16 nm² by 25 Å, with a dipole correction. Its k-mesh is 2×2 shifted for structures and 3×3 for energies, which are extrapolated from a Gaussian smearing of 0.2 eV. Each energy had a search for lower electronic states. rev-vdW-DF2's also tested for a magnet, and the other methods have spin only where it found one. Wavenumbers are with the slab held still, so by the reduced mass the stretch of a bond to one of its atoms is too low, by up to about half where that atom is much the lighter. Reactants and products are each at their lowest found, and apart, from runs that aren't among those timed here. Atoms count as bonded within 1.22 times the sum of their covalent radii plus 0.1 Å, and hollows of different stacking aren't told apart.", "search": "The learned potential PET-MAD began 18 scans and 40 guesses with the bonds half made, and refined the lowest, which it also tried at 24 other places. Another learned potential climbed from 32 copies of the lowest tops. DFT tried 3 of the lowest paths, and a lower one may exist. Moves between sites and conformers are taken to be faster than the step. One calculator jumped between all these structures, which is the likely cause of any warning on its trajectory's energy.", "known_errors": ["Against 15 barriers of small molecules on Ru, Rh, Ir and NiAl, derived from measurements (three are those of functionals that match molecular beams, one of them RPBE), the mean absolute error was 0.41 eV (46% of the mean size) in rev-vdW-DF2, 0.50 (55%) in r²SCAN+rVV10, 0.35 (39%) in optB88-vdW and 0.16 (18%) in RPBE. On average rev-vdW-DF2 put the 7 from the gas 0.56 eV (77%) too low, the 5 splittings on the surface 0.29 eV (31%) too low and the 3 recombinations 0.28 eV (22%) too high. In rev-vdW-DF2, 29 differences between them of over 0.2 eV (0.87 on average) were 58% off, and 86% had the right sign. So rev-vdW-DF2 missed our pass mark (0.2 eV and 25%, with differences under 50% off and 85% right in sign). RPBE met it. Trends between faces are barely tested. No measured case had a halogen, a precursor or a large ligand, or was on Mo or a silicide.", "A random 162 steps were searched again on PET-MAD alone, about three times as hard and from another seed. In rev-vdW-DF2 its top was over 0.1 eV lower (about 14% of a typical barrier) in 24, and that much higher in 11. Only 10 of the lower ones were converged saddles that lead to the products, and those were at most 0.5 eV lower.", "As a test of the program alone, VASP made r²SCAN+rVV10 single points on the same structures for 1099 steps of smaller fragments without spin. Its barriers differed from our DFT code's by a mean 0.004 eV (0.6% of their mean size), and by at most 0.03."], "outcome": "The top is a saddle that was converged on DFT's forces, with a negative curvature along its mode. DFT relaxations from its two sides gave the structures before and after it. Those could stop at 0.05 eV/Å, so either may be a shelf and no true minimum. The B–H distance is already 1.53 Å in the minimum before this saddle, as such a bond is stretched in the reactant too. DFT also followed that first stretch, and its top lies 0.00 eV lower in rev-vdW-DF2, though that is no converged saddle.", "top_above_the_reactants_eV": {"rev-vdW-DF2": 0.0, "r²SCAN+rVV10": 0.0, "optB88-vdW": 0.01, "RPBE": 0.01, "range": "0.01 eV, of values near zero (0.01 eV without RPBE)"}, "reaction_energy_eV": {"rev-vdW-DF2": -0.86, "r²SCAN+rVV10": -0.88, "optB88-vdW": -0.87, "RPBE": -0.92, "range": "0.06 eV, 7% of their mean size (0.02 eV without RPBE)", "signs": "agree"}, "rates": {"about": "By transition-state theory, at kT/h over the highest in free energy of the top and the two sides, with no tunnelling, diffusion or count of equivalent paths. Where two fragments meet, a constant is per site, and is to be multiplied by both coverages. The adsorbate's atoms vibrate harmonically on a rigid slab, with imaginary modes and those under 50 cm⁻¹ raised to that, which understates the entropy of what is loosely bound.", "°C": [200, 300, 400], "forward": {"rev-vdW-DF2_zero_point_change_to_the_top_eV": -0.03, "rev-vdW-DF2_prefactor_over_the_top_at_300_°C_per_s": "7.6e+12", "log10_rate_constant_per_s": {"rev-vdW-DF2": [13.0, 13.1, 13.1], "r²SCAN+rVV10": [13.0, 13.1, 13.1], "optB88-vdW": [13.0, 13.1, 13.1], "RPBE": [13.0, 13.1, 13.1], "range": [0.0, 0.0, 0.0], "range_without_RPBE": [0.0, 0.0, 0.0]}}, "backward": {"rev-vdW-DF2_zero_point_change_to_the_top_eV": -0.04, "rev-vdW-DF2_prefactor_over_the_top_at_300_°C_per_s": "2.6e+12", "log10_rate_constant_per_s": {"rev-vdW-DF2": [3.5, 5.1, 6.3], "r²SCAN+rVV10": [3.3, 4.9, 6.1], "optB88-vdW": [3.4, 5.0, 6.1], "RPBE": [2.8, 4.6, 5.8], "range": [0.7, 0.5, 0.5], "range_without_RPBE": [0.2, 0.2, 0.2]}}}, "in_rev-vdW-DF2": {"apart": {"BHOC(CH3)(CHC(CH3)(O))*": "B to 4 Rh; H to 2 Rh; C to 1 Rh (×3); O to 2 Rh", "BOC(CH3)(CHC(CH3)(O))*": "B to 4 Rh; C to 1 Rh (×2); C to 2 Rh; O to 1 Rh", "H*": "H to 2 Rh"}, "along_the_path": {"before": {"eV_against_the_top_on_the_structures_mesh": 0.0, "parting_B1–H2_Å": 1.53, "bonded": "B to 4 Rh; H to 2 Rh; C to 1 Rh (×3); O to 2 Rh"}, "top": {"eV_against_the_top_on_the_structures_mesh": 0.0, "parting_B1–H2_Å": 1.67, "bonded": "B to 4 Rh; H to 2 Rh; C to 1 Rh (×3); O to 2 Rh"}, "after": {"eV_against_the_top_on_the_structures_mesh": -0.2, "parting_B1–H2_Å": 2.94, "bonded": "B to 4 Rh; H to 2 Rh; C to 1 Rh (×3); O to 2 Rh"}}, "at_the_top": {"bonds_to_the_slab_Å": {"B1–Rh(s)": [2.18, 2.21, 2.21, 2.23], "H2–Rh(s)": [1.78, 1.83], "C4–Rh(s)": [2.15], "C9–Rh(s)": [2.24], "C11–Rh(s)": [2.2], "O16–Rh(s)": [2.1, 2.24]}, "own_bonds_Å": {"B1–O3": 1.39, "O3–C4": 1.46, "C4–C5": 1.52, "C4–C9": 1.51, "C9–C11": 1.46, "C11–C12": 1.51, "C11–O16": 1.35}, "bader_charge_e": -0.4, "bader_charges_e": {"B1": 0.98, "O3": -1.24, "C4": 0.34, "C5": 0.03, "C9": -0.11, "C11": 0.53, "C12": 0.02, "O16": -0.99}, "work_function_eV": {"clean": 5.37, "with_it": 4.8}, "d_band_centre_of_the_bonded_atoms_when_clean_eV": -1.69, "largest_move_of_a_slab_atom_Å": 0.19, "wavenumbers_cm-1": "259i 97 132 138 168 191 219 234 247 271 287 320 324 364 408 443 451 480 553 611 706 726 801 838 898 973 974 982 1033 1094 1138 1169 1222 1285 1340 1343 1349 1392 1403 1410 1419 2861 2905 2937 2984 3007 3016 3034", "structure_Å": "B1 0.00 0.00 1.17; H2 1.67 -0.02 1.25; O3 -0.61 -0.01 2.42; C4 -1.93 0.52 2.07; C5 -2.23 1.69 2.99; H6 -1.47 2.48 2.88; H7 -3.21 2.12 2.77; H8 -2.21 1.34 4.03; C9 -3.03 -0.51 2.05; H10 -3.92 -0.17 2.61; C11 -2.89 -1.96 2.01; C12 -3.74 -2.83 2.90; H13 -4.74 -2.39 3.07; H14 -3.23 -2.95 3.87; H15 -3.86 -3.83 2.46; O16 -1.71 -2.51 1.65; Rh(s) -1.23 -1.37 -0.05; Rh(s) -1.40 1.30 0.13; Rh(s) 1.41 -1.33 0.09; Rh(s) 1.35 1.37 0.10; Rh(s) -3.95 -1.33 0.18; Rh(s) -1.34 -4.06 0.07"}}, "run_times": ["a search for a fragment's poses with the learned potential PET-MAD (96 atoms): 841 s on 16 vCPUs (Intel Xeon).", "a search for a step's saddles with the learned potential PET-MAD (96 atoms): 1,477 s on 16 vCPUs (Intel Xeon).", "rev-vdW-DF2 search for a saddle and its ends in our DFT code, with the learned potential PET-MAD choosing the steps, 3 runs (96 atoms): 490 to 1,997 s each on 16 vCPUs (AMD EPYC, Intel Xeon).", "rev-vdW-DF2 relaxation of a slab in our DFT code (80 atoms): 67 s on 16 vCPUs (Intel Xeon).", "rev-vdW-DF2 single point on a slab in our DFT code, with a search for lower electronic states, 3 runs (80 to 96 atoms): 36 to 632 s each on 16 vCPUs (AMD EPYC).", "r²SCAN+rVV10 single point on a slab in our DFT code, with a search for lower electronic states, 2 runs (80 to 96 atoms): 157 to 370 s each on 16 vCPUs (AMD EPYC, Intel Xeon).", "optB88-vdW single point on a slab in our DFT code, with a search for lower electronic states, 2 runs (80 to 96 atoms): 60 to 129 s each on 16 vCPUs (AMD EPYC, Intel Xeon).", "RPBE single point on a slab in our DFT code, with a search for lower electronic states, 2 runs (80 to 96 atoms): 58 to 153 s each on 16 vCPUs (AMD EPYC, Intel Xeon).", "searches for saddles and their ends with a learned potential, and not DFT (96 atoms): 35 s on one shared H100.", "rev-vdW-DF2 force constants of an adsorbate by finite differences in our DFT code, 3 runs (96 atoms): 895 to 2,084 s each on 16 vCPUs (Intel Xeon)."]}